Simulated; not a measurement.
{"formula": "Sc7As3", "space_group": "P6_3mc", "property": "electric field gradients and quadrupole couplings", "method": {"name": "r²SCAN", "program": "dft", "known_error": "In our tests on 74 crystals, none a known magnet or with a U, 83 quadrupole couplings lay typically 10% from the measured ones, but small ones can be far off, and in four salts with nearly degenerate d orbitals Fe's Mössbauer splittings were mostly 1.6 to 3 times too large."}, "notes": ["The gradients are for atoms at rest. Vzz is the tensor's principal value of largest size. A coupling is the size of eQVzz/h, for the isotope's tabulated quadrupole moment Q (Stone, IAEA, INDC(NDS)-0833, 2021). A site's number counts its element's sites in the structure's order.", "The gradients are those of the magnetic state, whose order, uneven filling of the orbitals or slight distortion can give a site a gradient or an asymmetry that the structure's symmetry forbids. Where it makes a site's atoms differ, the largest is given. An NQR line leaves out the hyperfine field of that order, which would split it."], "caution": "Some of these results are doubtful; see the notes after them.", "values": {"sites": {"Sc1": {"Vzz_1e21_V_per_m2": 1.33, "asymmetry": 0.0, "isotope": "45Sc", "quadrupole_coupling_size_MHz": 7.07, "highest_NQR_line_MHz": 1.51}, "Sc2": {"Vzz_1e21_V_per_m2": 3.27, "asymmetry": 0.26, "isotope": "45Sc", "quadrupole_coupling_size_MHz": 17.4, "highest_NQR_line_MHz": 3.71}, "Sc3": {"Vzz_1e21_V_per_m2": -4.03, "asymmetry": 0.16, "isotope": "45Sc", "quadrupole_coupling_size_MHz": 21.4, "highest_NQR_line_MHz": 4.58}, "As": {"Vzz_1e21_V_per_m2": -7.16, "asymmetry": 0.61, "Vzz_axis": "at 44° to its shortest bond (to Sc)", "isotope": "75As", "quadrupole_coupling_size_MHz": 53.9, "highest_NQR_line_MHz": 28.6}}}, "structure": {"cell": {"a": 9.162, "c": 5.772}, "sites": [["Sc", "2b", "1/3", "2/3", 0], ["Sc", "6c", 0.1242, 0.8758, 0.161], ["Sc", "6c", 0.4665, 0.5335, 0.4151], ["As", "6c", 0.1923, 0.8077, 0.7116]], "relaxed_in": "r²SCAN", "starting_structure": "a guess, made by putting other elements into another crystal's structure, and relaxing or resizing it with learned potentials"}, "ground_state": {"method": "r²SCAN", "program": "dft", "energy_above_hull_meV_per_atom": 0, "magnetic_order": "ferromagnetic", "kind_of_order_is_decided_in_this_method": false}, "notes_on_the_results": {"notes": ["By Löwdin's projections, As's p orbital along the axis of Vzz holds 1.43 electrons, and the two across it 1.37 each on average. These counts move charge from anions to cations, so they compare only between sites with like neighbours, and to about 0.03 electron. In our tests an imbalance of under 0.2 electron followed the gradient poorly.", "At Sc1, Sc2 and Sc3, a coarser mesh of k-points may change the gradient by up to a quarter, or by 0.04 × 10²¹ V/m² where it is small.", "The remaining notes are on the crystal's structure and ground state.", "The magnetic order is undecided, since the lowest states are too close to rank with confidence. DFT often gives a metal weak moments that the real one lacks, so this one's may not be real."]}, "run_times": {"this_property": ["r²SCAN single point with electric field gradients, 2 runs (20 atoms, spin-polarised): 93 s (539 k-points) and 94 s (324 k-points) on 16 vCPUs.", "r²SCAN single point (20 atoms, 360 k-points, spin-polarised): 2.4 min on 16 vCPUs (Intel Xeon).", "Together these used 87 vCPU-minutes."]}}